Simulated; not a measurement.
{"formula": "YbOBr", "space_group": "P4/nmm", "property": "electronic permittivity and Born charges", "method": {"name": "HSE06 perturbation theory, with the ions held, on the structure from r²SCAN+rVV10, in its magnetic order", "program": "dft", "known_error": "In our tests of HSE06 on 15 magnetic insulators, beside four in which it gave no value or didn't finish, the electronic permittivity was typically 6% from the measured one, and no crystal's mean error was much over 10%, except in two compounds of Eu, whose values were 20 and 51% too high, but no tested crystal was made of layers or chains."}, "notes": ["The indices and the reflectance, at normal incidence, hold well below the gap and above the vibrations, and the polarisability is by Clausius and Mossotti's relation. A single permittivity is a mean over directions, and the single index and the reflectance follow from the mean electronic permittivity. The principal indices are listed lowest first, and the birefringence is their spread.", "Tensors have x along a and y in the plane of a and b, and a Born tensor is that of the atom at its site's listed position, with a row for each direction of the field.", "The structure's stability wasn't tested in HSE06.", "The remaining notes are on the crystal's structure and ground state.", "r²SCAN binds trivalent Yb too weakly, by about 0.6 eV for each Yb atom beyond its usual error, and divalent YbCl₂ by 0.4, in our tests against measurement. It also puts Yb's filled 4f levels too high, which narrows the gap of a compound of divalent Yb or closes it.", "The ground state's two gaps alone don't show whether spin–orbit coupling has inverted the bands.", "Beside the open 4f shell of trivalent Ce, Eu or Yb, the gap in r²SCAN+rVV10 usually opens at the 4f levels, and was 4 to 8 times too narrow in our tests on five oxides.", "r²SCAN+rVV10 can choose the wrong magnetic order, or give one to a crystal that really has none."], "caution": "Some of these results are doubtful; see the notes after them.", "structure": {"origin_choice": 2, "cell": {"a": 3.746, "c": 8.318}, "sites": [["Yb", "2c", 0.25, 0.25, 0.1362], ["O", "2a", 0.75, 0.25, 0], ["Br", "2c", 0.25, 0.25, 0.6687]], "relaxed_in": "r²SCAN+rVV10", "starting_structure": "a measured one from the Crystallography Open Database"}, "values": {"electronic_permittivity": 3.94, "refractive_index": 1.98, "principal_refractive_indices": [1.882, 2.034, 2.034], "birefringence": 0.152, "reflectance_below_the_gap": 0.109, "electronic_polarisability_Å3_per_formula_unit": 6.89, "electronic_permittivity_tensor": [[4.14, 0, 0], [0, 4.14, 0], [0, 0, 3.54]], "born_charges_e": [{"site": "Yb", "mean": 3.73, "tensor": [[4.18, 0, 0], [0, 4.18, 0], [0, 0, 2.84]]}, {"site": "O", "mean": -2.48, "tensor": [[-2.73, 0, 0], [0, -2.73, 0], [0, 0, -1.97]]}, {"site": "Br", "mean": -1.26, "tensor": [[-1.45, 0, 0], [0, -1.45, 0], [0, 0, -0.86]]}]}, "ground_state": {"method": "r²SCAN+rVV10", "program": "dft", "energy_above_hull_meV_per_atom": 5, "magnetic_order": "ferromagnetic", "kind_of_order_is_decided_in_this_method": false}, "notes_on_the_results": {"notes": ["Where the gap without exact exchange is narrow or closed, as it is here, HSE06's electronic permittivity can be far off.", "Spin–orbit coupling may invert the bands, and these values, which leave it out, could then be far off.", "The remaining notes are on the crystal's structure and ground state.", "The crystal lies 5 meV per atom above another structure of this formula, one built by analogy with a form of YbOCl, in space group R-3m.", "The magnetic order is undecided, since the lowest states are too close to rank with confidence."]}, "run_times": {"this_property": ["HSE06 single point (6 atoms, 64 k-points, spin-polarised): 41 s on 16 vCPUs (AMD EPYC).", "HSE06 DFPT permittivity and Born charges with their ground state (6 atoms, 64 k-points, spin-polarised): 2.7 h on 32 vCPUs (AMD EPYC).", "Together these used 87 vCPU-hours."]}}